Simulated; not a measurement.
{"formula": "K3Cr2P3S12", "space_group": "P2_1/c", "property": "relaxed structure and ground state", "method": {"name": "BEEF-vdW", "program": "VASP 6.6.1", "in_general": "The crystal is relaxed with density functional theory in VASP, a plane-wave PAW code, using BEEF-vdW, a nonlocal van der Waals functional that was trained on molecules, solids and surfaces, with spin. DFT starts from a learned potential's guess (PET-MAD or PET-OMat) where that lies near the starting structure, and from the starting structure too where the guess goes far. A few collinear magnetic orders are tried wherever a moment survives, and the relaxation keeps the starting symmetry unless such an order lowers it. All this is at 0 K, for perfectly ordered crystals, without zero-point energy, spin–orbit coupling or a Hubbard U. VASP gives the energies, forces and stresses, and our own optimiser moves the atoms and the cell, with the stress corrected for the finite cutoff."}, "values": {"volume_Å3_per_atom": 28.28, "density_g_per_cm3": 2.05, "formation_energy_eV_per_atom": -0.765, "band_gap_eV": 1.69, "least_direct_gap_eV": 1.69, "magnetic_order": "antiferromagnetic", "net_spin_moment_μB_per_formula_unit": 0.0, "largest_atomic_spin_moment_μB": 2.73}, "structure": {"cell": {"a": 10.055, "b": 12.606, "c": 19.595, "beta": 114.36}, "sites": [["K", "4e", 0.1954, 0.1231, 0.2049], ["K", "4e", 0.2728, 0.0536, 0.5441], ["K", "4e", 0.3135, 0.0862, 0.8781], ["Cr", "4e", 0.2359, 0.7352, 0.7924], ["Cr", "4e", 0.2219, 0.7151, 0.604], ["P", "4e", 0.0257, 0.1809, 0.3545], ["P", "4e", 0.2412, 0.7315, 0.4501], ["P", "4e", 0.4799, 0.6328, 0.7514], ["S", "4e", 0.0618, 0.6628, 0.6691], ["S", "4e", 0.0537, 0.6356, 0.0685], ["S", "4e", 0.0836, 0.6096, 0.248], ["S", "4e", 0.1145, 0.6666, 0.8675], ["S", "4e", 0.1184, 0.6264, 0.4805], ["S", "4e", 0.2415, 0.1712, 0.3912], ["S", "4e", 0.3032, 0.1305, 0.7077], ["S", "4e", 0.3769, 0.6662, 0.4064], ["S", "4e", 0.3782, 0.5601, 0.6479], ["S", "4e", 0.3678, 0.6972, 0.0502], ["S", "4e", 0.3882, 0.7129, 0.2271], ["S", "4e", 0.3923, 0.5778, 0.823]], "relaxed_in": "BEEF-vdW", "starting_structure": "a measured one from the Crystallography Open Database", "before_relaxation": {"space_group": "P2_1/c", "cell": {"a": 9.733, "b": 12.061, "c": 19.311, "beta": 112.65}, "sites": [["K", "4e", 0.2, 0.1284, 0.203], ["K", "4e", 0.279, 0.0841, 0.551], ["K", "4e", 0.29, 0.1001, 0.886], ["Cr", "4e", 0.218, 0.7272, 0.781], ["Cr", "4e", 0.2227, 0.7207, 0.6046], ["P", "4e", 0.027, 0.1618, 0.354], ["P", "4e", 0.244, 0.7408, 0.462], ["P", "4e", 0.487, 0.6349, 0.746], ["S", "4e", 0.064, 0.6675, 0.665], ["S", "4e", 0.071, 0.628, 0.067], ["S", "4e", 0.091, 0.607, 0.253], ["S", "4e", 0.103, 0.668, 0.876], ["S", "4e", 0.115, 0.609, 0.474], ["S", "4e", 0.247, 0.1703, 0.387], ["S", "4e", 0.286, 0.123, 0.722], ["S", "4e", 0.358, 0.684, 0.399], ["S", "4e", 0.381, 0.56, 0.64], ["S", "4e", 0.383, 0.679, 0.062], ["S", "4e", 0.395, 0.703, 0.233], ["S", "4e", 0.411, 0.582, 0.832]]}}, "measured": ["Measured at an unlisted temperature: a = 9.733 Å, b = 12.061 Å, c = 19.311 Å and β = 112.65° (Coste et al., Journal of Solid State Chemistry 162, 195, 2001; COD 1525826). The relaxed volume is 8.2% larger. In the measured cell, the relaxed fractional coordinates put the farthest atom 0.39 Å from its measured place. One K atom's nearest neighbours in the measured crystal include S at 2.80 Å, and in the relaxed one those two lie 3.18 Å apart."], "notes_on_the_results": {"notes": ["Relaxed K₃Cr₂P₃S₁₂: space group P2_1/c, 80 atoms in the primitive cell, 28.28 Å³ per atom, 2.05 g/cm³", "Neighbours: K1 has 9 S at 3.28 to 4.00 Å. K2 has 6 S at 3.24 to 3.41 Å. K3 has 6 S at 3.18 to 3.63 Å [1 more S at 4.00 Å]. Cr1 and Cr2 have 6 S at 2.40 to 2.52 Å [CrS₆ octahedron, angles 80 to 106°]. P1, P2 and P3 have 4 S at 1.99 to 2.13 Å. S1 has 1 P at 2.13 Å, 2 Cr at 2.50 and 2.52 Å and 2 K at 3.63 and 3.81 Å. S2, S3, S9 and S12 have 1 P at 2.06 to 2.07 Å, 1 Cr at 2.41 to 2.45 Å (P–S–Cr 88 to 91°) and 2 K at 3.28 to 3.62 Å. S4 and S5 have 1 P at 2.05 to 2.06 Å, 1 Cr at 2.43 to 2.47 Å (P–S–Cr 86 to 87°) and 1 K at 3.70 to 3.89 Å. S6 and S7 have 1 P at 1.99 Å and 3 K at 3.18 to 3.54 Å. S8 and S10 have 1 P at 2.05 to 2.06 Å, 1 Cr at 2.40 to 2.43 Å (P–S–Cr 87 to 88°) and 1 K at 3.25 to 3.29 Å. S11 has 1 P at 2.12 Å and 2 Cr at 2.46 and 2.47 Å. The shortest Cr–Cr distance is 3.65 Å and K–P 3.86 Å.", "DFT ends in this structure both from the starting structure and from a learned potential's guess.", "Formation energy: −0.765 eV per atom, from bcc K (space group Im-3m), antiferromagnetic bcc Cr (space group Im-3m), black P (space group Cmce; measured enthalpies usually start from red P or else from white P, which lies higher) and orthorhombic S₈ (space group Fddd).", "Magnetism: antiferromagnetic, with no net moment. Spins are parallel out to 3.65 Å, and opposed in all of the Cr1–Cr2 pairs at 6.20 Å and in all of the Cr2–Cr2 pairs at 7.14 Å. The moments within atomic spheres, whose radii are about 0.4 of each atom's shortest bond and so grow with it, are Cr1 ±2.73, Cr2 ±2.73, S1 ±0.05, S11 ±0.05 μB. A doubled cell would be over our limit of 80 atoms, so spins that are one cell apart were parallel in every start.", "This is the lowest state found from seven collinear starts. On the structure relaxed from parallel spins, rougher runs with fewer k-points give the states these energies in meV per Cr, by the share of pairs that are opposed: this order (none of Cr1–Cr2 at 3.65 Å, all at 6.20 Å and all of Cr2–Cr2 at 7.14 Å), −3.0; none of Cr1–Cr2 at 3.65 Å, all at 6.20 Å and none of Cr2–Cr2 at 7.14 Å, −2.9; parallel, 0; all of Cr1–Cr2 at 3.65 Å, all at 6.20 Å and all of Cr2–Cr2 at 7.14 Å, +6.8. With the full k-points, and relaxed only where that promised a gain, this state lies 3.0 meV per Cr below parallel spins. Relaxing this order promised next to no gain, so its structure is the one to which the parallel start relaxed. The list leaves out further states, from 0.0 up.", "Band gap (BEEF-vdW): 1.69 eV, direct, at a point near k = (0.3, 0.17, −0.1). The valence bands are as high at the zone-boundary point k = (0.5, 0, −0.5), to within 0.01 eV. The conduction bands are as low at the zone-boundary point k = (0.5, 0.5, 0), to within 0.01 eV. Here k is in the reciprocal axes of the conventional cell."]}, "run_times": {"this_calculation": ["The learned potential PET-OMat, first guess at the structure, which DFT may not use (80 atoms): 22 s on 4 vCPUs (AMD EPYC).", "VASP, BEEF-vdW single point, 11 runs (80 atoms): from 22 min (4 k-points, spin-polarised, light settings) to 89 min (12 k-points, spin-polarised) on 32 vCPUs, summing to 7.3 h.", "The learned potential PET-OMat, finite-difference Hessian to precondition DFT's relaxation, 3 runs (80 atoms): 20 to 33 s each on 4 vCPUs, summing to 75 s.", "VASP, BEEF-vdW relaxation, 3 runs (80 atoms, spin-polarised): from 97 min (4 k-points, 3 steps) to 4.5 h (2 k-points, 14 steps) on 32 vCPUs, summing to 9.1 h.", "VASP, BEEF-vdW single point with band energies (80 atoms, 12 k-points, bands at 81 k-points, spin-polarised): 7.3 h on 32 vCPUs (Intel Xeon).", "Together these used 757 vCPU-hours."]}}